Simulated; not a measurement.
{"formula": "C3H10CdCl3N", "space_group": "Pnma", "property": "band gap under pressure", "method": {"name": "r²SCAN+rVV10, from cells of slightly less and more volume with the shape and atoms relaxed, at 0 K", "program": "dft", "known_error": "In our tests of r²SCAN on nine mostly stiff crystals without moments, the gap's dE/d ln V was on average 1.0 eV from the measured one and its dE/dP 7 meV per GPa, though a soft crystal's error per GPa can be many times that."}, "notes": ["Its molecules, chains or layers are only weakly bound to one another, so the modulus, and any slope per GPa, is rough.", "The remaining notes are on the crystal's structure and ground state.", "The gap in r²SCAN+rVV10 is typically 20 to 30% too narrow, by our tests."], "values": {"gap_slope_with_pressure_meV_per_GPa": 91.4, "gap_slope_with_log_volume_eV": -1.42, "least_direct_gap_slope_with_log_volume_eV": -1.42, "hydrostatic_bulk_modulus_GPa": 15.5}, "structure": {"cell": {"a": 14.145, "b": 6.646, "c": 8.806}, "sites": [["N", "4c", 0.1964, 0.25, 0.4792], ["H", "4c", 0.1643, 0.25, 0.2463], ["H", "4c", 0.2572, 0.25, 0.5451], ["H", "8d", 0.0808, 0.0583, 0.4423], ["H", "8d", 0.1204, 0.0734, 0.6352], ["H", "8d", 0.1875, 0.5644, 0.4974], ["H", "8d", 0.2307, 0.6158, 0.7982], ["Cd", "4a", 0, 0, 0], ["C", "4c", 0.227, 0.25, 0.3177], ["C", "8d", 0.142, 0.0651, 0.5169], ["Cl", "4c", 0.1385, 0.25, 0.9221], ["Cl", "4c", 0.3912, 0.25, 0.6617], ["Cl", "4c", 0.472, 0.25, 0.2762]], "relaxed_in": "r²SCAN+rVV10", "starting_structure": "a calculated one from the Materials Project"}, "ground_state": {"method": "r²SCAN+rVV10", "program": "dft", "energy_above_hull_meV_per_atom": 73, "band_gap_eV": 4.94, "magnetic_order": "none"}, "notes_on_the_results": {"notes": ["With 2% less and more volume (steps of 0.02 in ln V), and the shape and atoms relaxed, the pressure changes by +0.33 and −0.29 GPa, which is a bulk modulus of 15.5 GPa. Each 1% of volume changes a by 0.40%, b by 0.21% and c by 0.39%.", "The r²SCAN+rVV10 gap changes by +28 meV when squeezed and by −28 meV when stretched, so dE/d ln V is −1.42 eV and dE/dP is 91.4 meV per GPa.", "The gap stays direct, so the least direct gap has nearly the same slope."]}, "run_times": {"this_property": ["r²SCAN+rVV10 relaxation in a fixed cell, 6 runs (72 atoms, 48 k-points): from 17 s (1 step) to 1.8 min (6 steps) on 16 vCPUs, summing to 4.7 min.", "r²SCAN+rVV10 single point with band energies, 3 runs (72 atoms, 12 k-points, bands at 34 k-points): 15 to 35 s each on 16 vCPUs, summing to 70 s.", "Together these used 94 vCPU-minutes."]}}